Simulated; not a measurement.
{"formula": "MgNi3Ga2", "space_group": "P6/mmm", "property": "optical response and colour of a metal", "method": {"name": "r²SCAN", "program": "dft", "known_error": "In our tests on 21 metals, its reflectance near 633 nm missed the measured one by 4 percentage points in the median, but by 19 to 28 in copper, TiN and AuAl₂, and in an earlier test by 38 in VN."}, "notes": ["The spectrum is that of independent particles, without local fields or spin–orbit coupling. The free electrons' damping isn't calculated, but taken as 0.1 eV. The transitions between bands are smeared by 0.1 eV, and their lifetimes, which would smooth peaks and dips, are left out.", "A reflectance is a flat surface's at normal incidence, and the colour is that of its mirror reflection in daylight. They and ε are means over polarisations. The film is free-standing and has that mean ε, and the sunlight is AM1.5G. The sphere is far smaller than the wavelength, and a value for a range is a mean over photon energy.", "The lowest plasmon is taken as the first energy at which ε₁ rises through zero with an ε₂ under 2, or under 5 if that zero is sharp. The strongest peak of energy loss can lie far higher. Over 8 eV ε₁ often grazes zero, so the plasmon can be many eV wide, and another zero could have counted. Its energy hasn't been tested against measurement."], "structure": {"cell": {"a": 5.07, "c": 3.858}, "sites": [["Mg", "1a", 0, 0, 0], ["Ni", "3f", 0.5, 0, 0], ["Ga", "2d", "1/3", "2/3", 0.5]], "relaxed_in": "r²SCAN", "starting_structure": "a calculated one from the Alexandria database"}, "values": {"unscreened_plasma_energy_of_free_electrons_eV": 5.28, "least_unscreened_plasma_energy_over_polarisations_eV": 3.2, "polarisation_of_plasmon_and_onset": "along c", "lowest_plasmon_eV": 14.9, "interband_onset_eV": null, "reflectance_percent": {"450 nm": 49, "550 nm": 56, "633 nm": 61, "650 nm": 62}, "permittivity_at_633_nm": {"ε1": -7.5, "ε2": 12}, "interband_ε2": {"0.5 eV": 75, "0.75 eV": 43, "1 eV": 35, "1.25 eV": 29, "1.5 eV": 20, "2 eV": 12, "3 eV": 8.5, "5 eV": 7.5}, "plasmonic_quality_−ε1/ε2_at_633_nm": 0.6, "colour_CIELAB": {"L*": 79, "a*": 3, "b*": 7, "C*": 7}, "sunlight_absorbed_by_an_opaque_piece_percent": 35, "daylight_through_a_10_nm_film_percent": 37, "width_of_hyperbolic_range_eV": 0.0, "absorption_of_a_small_sphere_in_water_um2_per_um3": {"400 to 700 nm": 23, "700 to 1350 nm": 4.1}, "mean_interband_ε2_from_800_to_2500_nm": 37}, "ground_state": {"method": "r²SCAN", "program": "dft", "energy_above_hull_meV_per_atom": 47, "magnetic_order": "none"}, "notes_on_the_results": {"notes": ["The free electrons' plasma energy is 5.28 eV (3.2 across c and 7.9 along c). The plasmon is given for light polarised along c, where the crystal conducts best. That polarisation's ε₁ first rises through zero at 3.61 eV, but with an ε₂ of 6.5 that is too damped to count as a plasmon. The lowest zero that is sharp, or has little loss, is the plasmon at 14.90 eV.", "Up to 8 eV, the mean ε₂ of the transitions between bands has a local peak of 11 at 4.0 eV. For light polarised along c, the ε₂ of the transitions between bands is already over 1 at 0.3 eV, the lowest energy that is looked at, so no onset is given. A clear window, in which it stays under 1 just above the plasmon, is looked for only where the plasmon lies under 5 eV.", "At 633 nm, by axis, ε is −4.3 + 13i across c and −14 + 11i along c. Depending on the polarisation, it reflects 55% across c and 74% along c, a contrast of 19 points.", "Between 0.5 and 5 eV, a small sphere of it in water absorbs with its most prominent peak at 3.40 eV, where its cross-section for each volume is 44 μm² per μm³ and ε is −2.0 + 5.5i for the polarisation that absorbs most. By 5 eV that cross-section has risen further, to 64. The sphere's plasmon needs ε₁ near −3.5 and a small ε₂.", "From 2.43 eV to 3.60 eV, ε₁ is negative for one polarisation and positive for another, and that is the widest of several such stretches. But to count as hyperbolic it has to be larger in size than ε₂ in both, and no such range is 0.05 eV wide. Within that stretch it comes nearest at 3.51 eV, where ε is 1.1 + 7.6i across c and −0.93 + 5.9i along c.", "The remaining notes are on the crystal's structure and ground state.", "Another structure of this formula, one from Alexandria in space group P6_3/mmc, lies 40 meV per atom below the crystal."]}, "run_times": {"this_property": ["r²SCAN single point with independent-particle optics (6 atoms, 891 k-points, 90 bands, k·p interpolation between the k-points): 78 s on 4 vCPUs (Intel Xeon)."]}}